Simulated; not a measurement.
{"formula": "PrSi", "space_group": "Pnma", "property": "optical response and colour of a metal", "method": {"name": "r²SCAN", "program": "our DFT code", "known_error": "In our tests on 21 metals, its reflectance near 633 nm missed the measured one by 4 percentage points in the median, but by 19 to 28 in copper, TiN and AuAl₂, and in an earlier test by 38 in VN."}, "notes": ["The spectrum is that of independent particles, without local fields or spin–orbit coupling. The free electrons' damping isn't calculated, but taken as 0.1 eV. The transitions between bands are smeared by 0.1 eV, and their lifetimes, which would smooth peaks and dips, are left out.", "A reflectance is a flat surface's at normal incidence, and the colour is that of its mirror reflection in daylight. They and ε are means over polarisations. The film is free-standing and has that mean ε, and the sunlight is AM1.5G. The sphere is far smaller than the wavelength, and a value for a range is a mean over photon energy. The dip is the lowest clear local minimum from 390 to 750 nm, and its place is only rough.", "The 4f electrons of Pr are held in the core, so every transition from or to them is missing.", "The lowest plasmon is taken as the first energy at which ε₁ rises through zero with an ε₂ under 2, or under 5 if that zero is sharp. The strongest peak of energy loss can lie far higher. Over 8 eV ε₁ often grazes zero, so the plasmon can be many eV wide, and another zero could have counted. Its energy hasn't been tested against measurement.", "The remaining notes are on the crystal's structure and ground state.", "Pr is calculated as trivalent, with its 4f electrons held in the core, so their moment and levels are left out. Its PAW file is pslibrary's, regenerated with an added f projector that was set by agreement with VASP."], "values": {"unscreened_plasma_energy_of_free_electrons_eV": 3.19, "least_unscreened_plasma_energy_over_polarisations_eV": 2.47, "polarisation_of_plasmon_and_onset": "along b", "lowest_plasmon_eV": 13.78, "interband_onset_eV": null, "reflectance_percent": {"450 nm": 45, "550 nm": 45, "633 nm": 44, "650 nm": 44}, "permittivity_at_633_nm": {"ε1": 8.0, "ε2": 15}, "dip_in_reflectance": {"wavelength_nm": 420, "reflectance_percent": 43}, "interband_ε2": {"0.5 eV": 26, "0.75 eV": 20, "1 eV": 16, "1.25 eV": 15, "1.5 eV": 19, "2 eV": 15, "3 eV": 14, "5 eV": 11}, "colour_CIELAB": {"L*": 73, "a*": -1, "b*": 0, "C*": 1}, "sunlight_absorbed_by_an_opaque_piece_percent": 53, "daylight_through_a_10_nm_film_percent": 27, "width_of_hyperbolic_range_eV": 0.0, "absorption_of_a_small_sphere_in_water_um2_per_um3": {"400 to 700 nm": 13, "700 to 1350 nm": 5.6}, "mean_interband_ε2_from_800_to_2500_nm": 18}, "structure": {"cell": {"a": 8.358, "b": 3.967, "c": 5.985}, "sites": [["Pr", "4c", 0.1794, 0.25, 0.1133], ["Si", "4c", 0.0345, 0.25, 0.6192]], "relaxed_in": "r²SCAN", "starting_structure": "a calculated one from the Materials Project"}, "ground_state": {"method": "r²SCAN", "program": "our DFT code", "energy_above_hull_meV_per_atom": 0, "magnetic_order_without_4f_moments": "none"}, "notes_on_the_results": {"notes": ["The free electrons' plasma energy is 3.19 eV (2.5 along a, 4.3 along b and 2.5 along c). The plasmon is given for light polarised along b, where the crystal conducts best. That polarisation's ε₁ first rises through zero at 0.90 eV, but with an ε₂ of 19 that is too damped to count as a plasmon. The lowest zero that is sharp, or has little loss, is the plasmon at 13.78 eV.", "Up to 8 eV, the mean ε₂ of the transitions between bands has a local peak of 19 at 1.5 eV. For light polarised along b, the ε₂ of the transitions between bands is already over 1 at 0.3 eV, the lowest energy that is looked at, so no onset is given. A clear window, in which it stays under 1 just above the plasmon, is looked for only where the plasmon lies under 5 eV.", "The absorption of a small sphere of it in water has no strong, clear peak between 0.5 and 5 eV, but rises to 45 μm² per μm³ by 5 eV. The sphere's plasmon needs ε₁ near −3.5 and a small ε₂.", "From 3.49 eV to 5.10 eV, ε₁ is negative for one polarisation and positive for another, and that is the widest of several such stretches. But to count as hyperbolic it has to be larger in size than ε₂ in both, and no such range is 0.05 eV wide. Within that stretch it comes nearest at 4.22 eV, where ε is 1.8 + 10i along a, −1.7 + 10i along b and 0.88 + 11i along c."]}, "run_times": {"this_property": ["Our DFT code, r²SCAN single point with independent-particle optics (8 atoms, 320 k-points, 76 empty bands): 10 min on 4 vCPUs (AMD EPYC)."]}}